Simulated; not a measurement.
{"formula": "Mg2Mo3O8", "space_group": "P6_3mc", "property": "electric field gradients and quadrupole couplings", "method": {"name": "r²SCAN+U (U = 2.7 eV on Mo)", "program": "dft", "known_error": "In our tests on 74 crystals, none a known magnet or with a U, 83 quadrupole couplings lay typically 10% from the measured ones, but small ones can be far off, and in four salts with nearly degenerate d orbitals Fe's Mössbauer splittings were mostly 1.6 to 3 times too large."}, "notes": ["The gradients are for atoms at rest. Vzz is the tensor's principal value of largest size. A coupling is the size of eQVzz/h, for the isotope's tabulated quadrupole moment Q (Stone, IAEA, INDC(NDS)-0833, 2021). A site's number counts its element's sites in the structure's order.", "The remaining notes are on the crystal's structure and ground state.", "In our tests on oxides, the gap in r²SCAN with a U missed measured ones by 0.5 eV on average, and was about as often too wide as too narrow.", "A U works against bonds between atoms of Mo or W, and favours moments in their place: in our tests with r²SCAN, it removed the pairs of MoO₂'s measured structure, and took the real La₂Mo₂O₇ from 9 to 67 meV per atom above the hull. This crystal has such bonds, so its energy above the hull is probably too high."], "caution": "Some of these results are doubtful; see the notes after them.", "values": {"sites": {"Mg1": {"Vzz_1e21_V_per_m2": -0.79, "asymmetry": 0.0, "Vzz_axis": "along c (towards a neighbouring O)", "isotope": "25Mg", "quadrupole_coupling_size_MHz": 3.82, "highest_NQR_line_MHz": 1.15}, "Mg2": {"Vzz_1e21_V_per_m2": -0.7, "asymmetry": 0.0, "Vzz_axis": "along c", "isotope": "25Mg", "quadrupole_coupling_size_MHz": 3.36, "highest_NQR_line_MHz": 1.01}, "Mo": {"Vzz_1e21_V_per_m2": -8.42, "asymmetry": 0.48, "isotope": "95Mo", "quadrupole_coupling_size_MHz": 4.48, "highest_NQR_line_MHz": 1.29}, "O1": {"Vzz_1e21_V_per_m2": -2.18, "asymmetry": 0.0, "isotope": "17O", "quadrupole_coupling_size_MHz": 1.35, "highest_NQR_line_MHz": 0.405}, "O2": {"Vzz_1e21_V_per_m2": -1.42, "asymmetry": 0.0, "isotope": "17O", "quadrupole_coupling_size_MHz": 0.879, "highest_NQR_line_MHz": 0.264}, "O3": {"Vzz_1e21_V_per_m2": 2.41, "asymmetry": 0.33, "isotope": "17O", "quadrupole_coupling_size_MHz": 1.49, "highest_NQR_line_MHz": 0.439}, "O4": {"Vzz_1e21_V_per_m2": -2.45, "asymmetry": 0.89, "isotope": "17O", "quadrupole_coupling_size_MHz": 1.52, "highest_NQR_line_MHz": 0.408}}}, "structure": {"cell": {"a": 5.764, "c": 9.909}, "sites": [["Mg", "2b", "1/3", "2/3", 0], ["Mg", "2b", "1/3", "2/3", 0.4347], ["Mo", "6c", 0.1456, 0.8544, 0.6964], ["O", "2a", 0, 0, 0.0532], ["O", "2b", "1/3", "2/3", 0.8021], ["O", "6c", 0.1678, 0.8322, 0.3129], ["O", "6c", 0.4873, 0.5127, 0.5801]], "relaxed_in": "r²SCAN+U (U = 2.7 eV on Mo)", "starting_structure": "a measured one from the Crystallography Open Database"}, "ground_state": {"method": "r²SCAN+U", "program": "dft", "energy_above_hull_meV_per_atom": 68, "magnetic_order": "none"}, "notes_on_the_results": {"notes": ["Where the asymmetry is near 1, Vzz's sign and axis say little."]}, "run_times": {"this_property": ["r²SCAN+U single point with electric field gradients (26 atoms, 196 k-points): 25 s on 4 vCPUs (AMD EPYC)."]}}